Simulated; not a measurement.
{"formula": "CaAuScTe3", "space_group": "P2_1/m", "property": "dielectric response", "method": {"name": "r²SCAN perturbation theory for the field, and r²SCAN+rVV10 finite displacements for the vibrations, at 0 K", "program": "dft", "known_error": "In our tests against measurements, in r²SCAN, electronic permittivities were typically 5% off (81 crystals)."}, "notes": ["The remaining notes are on the crystal's structure and ground state.", "The ground state's two gaps alone don't show whether spin–orbit coupling has inverted the bands.", "Without spin–orbit coupling, a narrow gap in r²SCAN+rVV10 of a compound of Sb, Te, Hg or Tl can be too wide as well as too narrow."], "caution": "Some of these results are doubtful; see the notes after them.", "values": {"static_permittivity": null, "electronic_permittivity": null, "ionic_permittivity": null, "refractive_index": null, "principal_refractive_indices": null, "birefringence": null, "reflectance_below_the_gap": null, "electronic_polarisability_Å3_per_formula_unit": null, "static_permittivity_tensor": null, "electronic_permittivity_tensor": null, "born_charges_e": null, "infrared_active_frequencies_cm-1": null, "permittivity_that_each_adds": null, "other_optical_frequencies_cm-1": null, "highest_polar_longitudinal_frequency_cm-1": null}, "structure": {"cell": {"a": 8.106, "b": 4.165, "c": 9.969, "beta": 103.43}, "sites": [["Ca", "2e", 0.2106, 0.25, 0.2807], ["Au", "2e", 0.0911, 0.25, 0.588], ["Sc", "2e", 0.6794, 0.25, 0.1732], ["Te", "2e", 0.0784, 0.25, 0.8592], ["Te", "2e", 0.5818, 0.25, 0.8624], ["Te", "2e", 0.7008, 0.25, 0.4691]], "relaxed_in": "r²SCAN+rVV10", "starting_structure": "a calculated one from the Open Quantum Materials Database"}, "ground_state": {"method": "r²SCAN+rVV10", "program": "dft", "energy_above_hull_meV_per_atom": 40, "magnetic_order": "none"}, "notes_on_the_results": {"notes": ["The numbers that follow are only as calculated, and are too unsure to count as results. In r²SCAN+rVV10 the least direct gap is only 0.25 eV, under our limit of 0.3 eV, below which the response to a field may not be converged.", "Electronic permittivity ε∞, with the ions held: 14.65 along b, and from 10.32 to 12.06 in the plane of a and c, with a mean of 12.34. Well below the gap and above the vibrations, the mean gives a refractive index of 3.513, and the birefringence is 0.615. The least direct gap is only 0.25 eV in r²SCAN+rVV10, whose gaps are usually too narrow, so the electronic permittivity and the figures that grow with it may be too large. In our tests r²SCAN's ε∞ was 7% above measurement in GaAs, but 29% in Cu₂O, whose band edge has d states.", "Born charges in e, as means over directions: Ca +3.01 (principal values +2.70, +2.90 and +3.44), Au +0.98 (principal values +0.47, +1.02 and +1.46), Sc +3.62 (principal values +1.90, +4.24 and +4.71), Te1 −2.35 (principal values −3.14, −2.30 and −1.61), Te2 −2.66 (principal values −3.25, −2.52 and −2.22), Te3 −2.60 (principal values −3.17, −2.68 and −1.95).", "Static permittivity, with the ions free and the cell held: 34.9 along b, and from 17.1 to 24.2 in the plane of a and c, with a mean of 25.4. Of the 13.0 that the ions add to the mean permittivity, 3.27 comes from the vibration at 13 cm⁻¹ (kinetic energy 63% Au and 29% Te), 3.06 from that at 170 cm⁻¹ (64% Sc, 20% Te and 16% Ca) and 1.67 from that at 143 cm⁻¹ (68% Ca and 27% Te). The polar vibrations' mean frequency, weighted by what each adds and taken over inverse squares, is 25 cm⁻¹.", "Optical vibrations at Γ, without the longitudinal shift, run from 13 to 239 cm⁻¹, and number 33. The lowest optical vibration's kinetic energy is 63% Au and 29% Te, and the highest one's 86% Sc. With the field that a long polar wave brings, the highest frequency in any direction is 245 cm⁻¹.", "The lowest frequency is too near zero to tell whether the crystal would distort, since for such a vibration a real one under 20 cm⁻¹ can't be told from an imaginary one.", "Spin–orbit coupling more than halves the gap in r²SCAN+rVV10, so these values, which leave it out, may be far off."]}, "run_times": {"this_property": ["r²SCAN+rVV10 finite-difference Γ-point phonons with their ground state, 2 runs (12 atoms): 4.2 min (120 k-points) and 9.8 min (480 k-points) on 16 vCPUs (AMD EPYC).", "r²SCAN DFPT permittivity and Born charges with their ground state (12 atoms, 120 k-points, 640-point k-mesh for the density and further k-points of its own for the field's response): 2.1 min on 16 vCPUs (AMD EPYC).", "Together these used 4.3 vCPU-hours."]}}